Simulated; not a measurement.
{"formula": "SbAsO3", "space_group": "P2_1/c", "property": "core-level shift in X-ray photoemission", "of": {"line": "Sb 3d", "reference": "antimony, in space group 166"}, "method": {"name": "r²SCAN without spin–orbit coupling, with a core electron taken out of one atom in a supercell of 80 atoms, and the valence electrons relaxed (ΔSCF). Our own script subtracts the reference crystal's result", "program": "VASP 6.6.1, with our DFT code and pydefect 0.10.1 for a charged supercell's images", "known_error": "In our tests on 16 lines of oxides with a gap, 11 shifts were 0.4 to 1.5 eV above the measured ones, by 1.1 on average, and the others, which were Ti's and those of the narrow-gap Bi₂O₂Se, were up to 0.8 below them."}, "notes": ["The hole leaves the supercell charged. The screening part includes a correction of +0.43 eV for its periodic images, with the electrons' permittivity of 4.0 to 4.6 that our DFT code gives in r²SCAN.", "Counted from the valence band's top, as the known error's measurements of such crystals are too, a shift tells as much of that top as of the atom's charge. Counted from the Fermi level, as most spectra are, the line would lie higher by up to that top's real distance from the conduction band. The top is r²SCAN's, whose error differs between kinds of state, so a small shift between two crystals with unlike tops may be the functional's.", "A positive shift is a higher binding energy than the reference's. The initial-state part is from the level's depth in the ground state, and the screening part is positive where the hole is screened less well than in the reference. Satellites, vibrations and surfaces are left out.", "The level's depth is from the crystal's own cell, and the screening part from two runs of the supercell with the same settings, with the hole and without. There the hole's atom is a species of its own, and the others may have softer PAW files.", "The reference was calculated at its measured structure.", "The remaining notes are on the crystal's structure and ground state.", "The gap in r²SCAN+rVV10 is typically 20 to 30% too narrow, by our tests."], "values": {"binding_energy_from_the_valence_band_top_eV": 528.51, "binding_energy_shift_eV": 0.31, "initial_state_part_eV": -1.48, "screening_part_eV": 1.79, "counted_from": "the valence band's top", "reference_counted_from": "the Fermi level"}, "structure": {"cell": {"a": 4.553, "b": 13, "c": 6.735, "beta": 127.26}, "sites": [["Sb", "4e", 0.1846, 0.1444, 0.1772], ["As", "4e", 0.2801, 0.094, 0.7442], ["O", "4e", 0.0162, 0.5935, 0.6658], ["O", "4e", 0.1369, 0.2102, 0.5687], ["O", "4e", 0.3452, 0.6396, 0.4526]], "relaxed_in": "r²SCAN+rVV10", "starting_structure": "a measured one from the Crystallography Open Database"}, "ground_state": {"method": "r²SCAN+rVV10", "program": "our DFT code", "energy_above_hull_meV_per_atom": 0, "magnetic_order": "none"}, "run_times": {"this_property": ["Our DFT code, r²SCAN DFPT permittivity and Born charges with their ground state (20 atoms, 30 k-points, further k-points of its own for the field's response): 19 s on 16 vCPUs (AMD EPYC).", "pydefect, image-charge correction: 3 s on 4 vCPUs (AMD EPYC).", "Its runs, timed or not, include those on its reference."]}}